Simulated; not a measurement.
{"formula": "ZnS", "space_group": "P3m1", "property": "effective masses", "method": {"name": "r²SCAN without spin–orbit coupling or phonons, as the bare bands' conductivity masses, averaged over each edge's carriers at 300 K", "program": "The DFT code and BoltzTraP2 26.3.1", "known_error": "In our tests against HSE06 with spin–orbit coupling, r²SCAN's mean masses were 8% off for the electrons of 12 semiconductors and 13% off for the holes of nine, which were mostly too light."}, "notes": ["A carrier's mass is the harmonic mean over directions.", "The distance to the next band is the least at one k-point, among the states within 0.1 eV of the edge.", "A density-of-states mass gives the effective density of states at 300 K, and can lie under the conductivity mass where a band isn't parabolic.", "Spin–orbit coupling splits a degenerate valence top, and can make the holes' density-of-states mass lighter.", "The remaining notes are on the crystal's structure and ground state.", "The gap in r²SCAN is typically 20 to 30% too narrow, by our tests."], "caution": "Some of these results are doubtful; see the notes after them.", "values": {"electron_mass_mₑ": 0.23, "electron_masses_by_direction_mₑ": {"in the ab plane": 0.21, "along c": 0.29}, "electron_density_of_states_mass_mₑ": 0.2, "effective_density_of_conduction_states_at_300_K_per_cm3": 2.3e+18, "conduction_bottom_at": "Γ", "distance_to_the_next_conduction_band_eV": 0.02, "hole_mass_mₑ": 1.3, "hole_masses_by_direction_mₑ": {"in the ab plane": 1.1, "along c": 2.8}, "hole_density_of_states_mass_mₑ": 2.0, "effective_density_of_valence_states_at_300_K_per_cm3": 7.4e+19, "valence_top_at": "Γ", "distance_to_the_next_valence_band_eV": 0.0}, "measured": ["Measured on ZnS (phase not stated): electron mass 0.28 m_e (at Γ).", "Measured on ZnS (wurtzite, P63mc): electron mass 0.28 m_e (in the basal plane).", "Measured on ZnS (wurtzite, P63mc): electron mass 0.28 m_e (along c).", "Measured on ZnS (hexagonal (C6v)): electron mass 0.28 m_e (single crystal).", "Measured on ZnS (phase not stated): electron mass 0.27 m_e.", "Measured on ZnS (phase not stated): hole mass 0.57 m_e (average weighted mass).", "Measured on ZnS (α, P63mc): hole mass 0.5 m_e (in the basal plane).", "Measured on ZnS (hexagonal): hole mass 1.4 m_e (along c, heavy hole).", "Measured on ZnS (phase not stated): hole mass 0.58 m_e (300 K, zincblende and wurtzite not distinguished).", "Measured on ZnS (wurtzite, P63mc): hole mass 0.51 m_e (in the basal plane).", "Measured on ZnS (phase not stated): hole mass 1.4 m_e (along c).", "Measured on ZnS (phase not stated): hole mass 0.59 m_e.", "Measured on ZnS (wurtzite, P63mc): hole mass 0.49 m_e (in the basal plane, 298 K)."], "structure": {"cell": {"a": 3.811, "c": 68.465}, "sites": [["Zn", "1a", 0, 0, 0], ["Zn", "1a", 0, 0, 0.091], ["Zn", "1a", 0, 0, 0.182], ["Zn", "1a", 0, 0, 0.3183], ["Zn", "1a", 0, 0, 0.4547], ["Zn", "1a", 0, 0, 0.591], ["Zn", "1a", 0, 0, 0.7274], ["Zn", "1a", 0, 0, 0.8637], ["Zn", "1b", "1/3", "2/3", 0.0455], ["Zn", "1b", "1/3", "2/3", 0.2275], ["Zn", "1b", "1/3", "2/3", 0.3638], ["Zn", "1b", "1/3", "2/3", 0.5001], ["Zn", "1b", "1/3", "2/3", 0.6365], ["Zn", "1b", "1/3", "2/3", 0.7728], ["Zn", "1b", "1/3", "2/3", 0.9091], ["Zn", "1c", "2/3", "1/3", 0.1365], ["Zn", "1c", "2/3", "1/3", 0.2729], ["Zn", "1c", "2/3", "1/3", 0.4092], ["Zn", "1c", "2/3", "1/3", 0.5456], ["Zn", "1c", "2/3", "1/3", 0.6819], ["Zn", "1c", "2/3", "1/3", 0.8182], ["Zn", "1c", "2/3", "1/3", 0.9546], ["S", "1a", 0, 0, 0.0569], ["S", "1a", 0, 0, 0.1479], ["S", "1a", 0, 0, 0.2843], ["S", "1a", 0, 0, 0.4206], ["S", "1a", 0, 0, 0.5569], ["S", "1a", 0, 0, 0.6933], ["S", "1a", 0, 0, 0.8296], ["S", "1a", 0, 0, 0.9659], ["S", "1b", "1/3", "2/3", 0.0114], ["S", "1b", "1/3", "2/3", 0.1934], ["S", "1b", "1/3", "2/3", 0.3297], ["S", "1b", "1/3", "2/3", 0.466], ["S", "1b", "1/3", "2/3", 0.6024], ["S", "1b", "1/3", "2/3", 0.7387], ["S", "1b", "1/3", "2/3", 0.875], ["S", "1c", "2/3", "1/3", 0.1024], ["S", "1c", "2/3", "1/3", 0.2388], ["S", "1c", "2/3", "1/3", 0.3751], ["S", "1c", "2/3", "1/3", 0.5115], ["S", "1c", "2/3", "1/3", 0.6478], ["S", "1c", "2/3", "1/3", 0.7842], ["S", "1c", "2/3", "1/3", 0.9205]], "relaxed_in": "r²SCAN", "starting_structure": "a calculated one from the Materials Project"}, "ground_state": {"method": "r²SCAN", "program": "dft", "energy_above_hull_meV_per_atom": 0, "magnetic_order": "none"}, "notes_on_the_results": {"notes": ["Two bands meet at the valence top, to within 5 meV.", "A check of the slopes at some points suggests that the interpolation makes the holes about 13% too heavy."]}, "run_times": {"this_property": ["r²SCAN single point with band energies, 8 runs (44 atoms, 36 k-points): from 22 s (bands at 16 k-points) to 2.6 min (bands at 160 k-points) on 16 vCPUs (AMD EPYC), summing to 11 min.", "BoltzTraP2, band interpolation and Boltzmann transport (44 atoms, 32 bands, 111 irreducible k-points): 33 s on 4 vCPUs (AMD EPYC).", "Together these used 2.9 vCPU-hours."]}}